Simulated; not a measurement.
{"formula": "Li3SnSiO4(BO3)", "space_group": "P2_1/m", "property": "orbital make-up of the electronic states", "method": {"name": "r²SCAN, with Löwdin's projections of the states", "program": "our DFT code", "known_error": "In our tests on 61 crystals, our DFT code and VASP agreed within 0.05 eV on a centre and 1 point on a share nine times in ten, but another choice of orbitals often changes a share by 10 to 60% of itself, and typically moves a centre by 0.1 eV, or by 0.3 for an early metal's d and 0.7 for a metal's p."}, "notes": ["Our DFT code projects the states on free atoms' orbitals, made orthogonal by Löwdin's method, and our own script averages over energy, so counts and shares are approximate.", "A shell's centre is the mean energy of the middle 80% of its filled states, over all its element's atoms, and its marks are the means around their 10% and 90% points. Its count includes its share of the bonds, so a formally empty shell has one too.", "What a shell has below the lowest energy that is counted, as in the 2s bands of N, O and F, is left out, so its count can be short.", "Energies are from the valence-band top, and states are counted down to −12 eV, or −17 for Sn 5s. A shell may have gaps between its marks, so its centre is a mean and needn't be a level. Weight in a distant band can pull a mark far out, and the centre too.", "The shares of the highest filled and the lowest empty state are means over any states that are degenerate with them. Those within 0.3 eV can differ, since a flatter band nearby can outweigh that state.", "These states are calculated without spin–orbit coupling, which would split Sn 5p.", "The remaining notes are on the crystal's structure and ground state.", "The gap in r²SCAN is typically 20 to 30% too narrow, by our tests."], "caution": "Some of these results are doubtful; see the notes after them.", "values": {"filled_shells": {"Sn 5s": {"electrons_per_atom": 0.6, "centre_eV": -6.78, "lower_mark_eV": -8.0, "upper_mark_eV": -3.3}, "Sn 5p": {"electrons_per_atom": 0.9, "centre_eV": -4.36, "lower_mark_eV": -6.1, "upper_mark_eV": -1.8}, "Si 3p": {"electrons_per_atom": 0.9, "centre_eV": -4.13, "lower_mark_eV": -5.9, "upper_mark_eV": -2.3}, "B 2p": {"electrons_per_atom": 1.1, "centre_eV": -3.48, "lower_mark_eV": -4.7, "upper_mark_eV": -2.3}, "O 2p": {"electrons_per_atom": 5.1, "centre_eV": -2.39, "lower_mark_eV": -5.4, "upper_mark_eV": -0.4}}, "shares_within_0.3_eV_of_the_valence_band_top_percent": {"O 2p": 97, "Sn 5p": 1, "the rest": 2}, "shares_within_0.3_eV_of_the_conduction_band_bottom_percent": {"Sn 5s": 25, "O 2p": 17, "Sn 5p": 2, "the rest": 57}, "shares_of_the_highest_filled_state_percent": {"O 2p": 97, "Sn 5p": 1, "the rest": 2}, "shares_of_the_lowest_empty_state_percent": {"Sn 5s": 23, "O 2p": 14, "Sn 5p": 1, "the rest": 61}}, "structure": {"cell": {"a": 5.112, "b": 6.495, "c": 8.403, "beta": 96.23}, "sites": [["Li", "2e", 0.2184, 0.25, 0.0993], ["Li", "4f", 0.2736, 0.5162, 0.7515], ["Sn", "2e", 0.7925, 0.25, 0.68], ["Si", "2e", 0.2625, 0.25, 0.4197], ["B", "2e", 0.6839, 0.25, 0.9678], ["O", "2e", 0.1434, 0.25, 0.5896], ["O", "2e", 0.4977, 0.25, 0.8306], ["O", "2e", 0.5836, 0.25, 0.4588], ["O", "2e", 0.6097, 0.25, 0.1162], ["O", "2e", 0.9407, 0.25, 0.9272], ["O", "4f", 0.1622, 0.0597, 0.3027]], "relaxed_in": "r²SCAN", "starting_structure": "a calculated one from the Alexandria database"}, "ground_state": {"method": "r²SCAN", "program": "our DFT code", "energy_above_hull_meV_per_atom": 69, "magnetic_order": "none"}, "notes_on_the_results": {"notes": ["The rest of the states lies in shells that aren't named, such as most elements' outer s, or in no orbital, as between the atoms. At the conduction-band bottom it is so large that the named shells are a poor description. Most metals' empty p shells aren't projected on, so their neighbours' counts and shares take in part of that weight."]}, "run_times": {"this_property": ["Our DFT code, r²SCAN single point with density of states (26 atoms, 60 k-points, 693-point k-mesh for the density of states): 41 s on 16 vCPUs (Intel Xeon)."]}}